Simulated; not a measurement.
{"material": "amorphous Si₆₅Zn₃₅ oxide", "family": "optical oxide films and glasses", "design": {"base": "Si", "second": "Zn", "second_percent": 35, "third": null, "third_percent": 0, "fourth": null, "fourth_percent": 0}, "nominal_atomic_percent": {"O": 62.26, "Si": 24.53, "Zn": 13.21}, "method": "One cell of this glass, which learned potentials quenched from the melt and DFT then relaxed. One cell's values scatter about the glass's. Springs kept the hot anions from pairing. So fast a quench leaves more disorder than a real glass has, and the composition may really crystallise or unmix. VASP then calculated the cells in r²SCAN+rVV10 at one k-point, without spin. A cell counts as relaxed if no force is over 0.15 eV/Å. A learned potential proposes how the ions follow a strain or a field, and directions in which it slides are pinned. That can leave one cell's modulus a fifth too high. The moduli are Voigt's averages, an upper bound. Neighbours are counted within 1.32 times the cation's usual distance to its three nearest anions, and their means are over the cations. The mean bond length averages each kind of bond's median. The formation energy is from the elements' crystals and molecules, whose runs had their own cutoff and k-meshes, with no correction. The electrons' responses are plain r²SCAN's. The spectrum is of independent electrons on a finer mesh, with the empty bands raised by HSE06's shift. Tauc's line is fitted where α is 30,000 to 200,000 per cm, and no gap is given where it ends well below the cells' lowest transitions. The index is at 633 nm, from ε∞ in a finite field, with that spectrum's dispersion.", "check_against_measurements": {"summary": "Against measurements on dense films and bulk glasses of oxides and oxynitrides, this method's mean error, and its root-mean-square error in a change, were: density 1% low and 5% (45 cases); Young's modulus 18% low and 21% (29 cases); index 1% high and 3% (34 cases); dielectric constant κ 3% low and 37% (76 cases); Tauc gap 13% low and 23% (31 cases, and 1 with no value). Over amorphous materials of all sorts, they were 1% high and 2% for 50 bond lengths, and 1% high and 13% for 53 coordination numbers. No formation energy or thermal conductivity was compared.", "properties": {"density": {"bar": "met", "least_change_taken_as_resolved": "12%"}, "Young's modulus": {"bar": "missed, with an error in a change of 21% (23% among films), against a bar of 11% and 64% for predicting no change", "least_change_taken_as_resolved": "26%"}, "refractive index": {"bar": "missed, with an error in a change of 4.1% among films, against a bar of 3.5% and 19% for predicting no change", "least_change_taken_as_resolved": "7%"}, "dielectric constant κ": {"bar": "missed, with an error in a change of 37% (45% among films), against a bar of 15% and 90% for predicting no change", "least_change_taken_as_resolved": "57%"}, "Tauc gap": {"bar": "missed, with an error in a change of 23%, against a bar of 9% and 39% for predicting no change", "least_change_taken_as_resolved": "26%"}, "mean bond length": {"bar": "missed, with an error in a change of 2.7% among films, against a bar of 2% and 22% for predicting no change", "least_change_taken_as_resolved": "4%"}, "mean coordination number": {"bar": "missed, with an error in a change of 13% (15% among films), against a bar of 10% and 69% for predicting no change", "least_change_taken_as_resolved": "17%"}}}, "atoms_in_the_cell": {"O": 61, "Si": 24, "Zn": 13}, "density_g_per_cm3": 2.864, "youngs_modulus_gpa": 52.461, "mean_coordination": 3.919, "mean_bond_length_angstrom": 1.733, "formation_energy_ev_per_atom": -2.578, "bulk_modulus_gpa": 36.602, "shear_modulus_gpa": 20.799, "failures": [], "structure_from_the_learned_potential": {"cubic_cell_side_angstrom": 11.35, "positions_angstrom": {"O": [[1.632, 1.559, 3.556], [3.459, 3.282, 10.419], [3.337, 4.942, 4.908], [1.025, 1.505, 8.561], [6.934, 1.905, 2.174], [0.26, 4.693, 3.356], [3.894, 3.124, 7.859], [1.217, 2.972, 5.784], [7.633, 4.36, 7.796], [3.766, 6.536, 6.987], [4.783, 7.934, 9.07], [7.052, 6.979, 3.265], [7.516, 5.501, 5.448], [8.508, 10.888, 9.184], [3.439, 1.731, 5.526], [0.726, 10.321, 8.967], [4.529, 2.824, 2.87], [4.541, 5.373, 9.137], [3.584, 7.291, 0.065], [6.51, 4.394, 3.206], [5.461, 0.746, 0.253], [6.457, 2.312, 4.744], [4.916, 6.944, 4.694], [2.057, 0.505, 10.858], [10.633, 3.494, 8.249], [1.362, 0.217, 5.859], [10.028, 8.628, 0.953], [11.251, 5.907, 6.108], [3.916, 11.05, 2.413], [0.715, 3.258, 10.508], [6.372, 6.602, 7.553], [5.824, 0.826, 6.967], [8.986, 5.142, 3.36], [10.248, 3.333, 1.792], [4.24, 9.684, 10.902], [5.93, 3.231, 9.545], [3.305, 10.043, 4.86], [2.931, 6.037, 2.319], [11.304, 7.86, 8.029], [7.912, 0.249, 5.763], [9.023, 6.61, 7.354], [1.838, 9.206, 6.872], [1.134, 7.525, 1.019], [8.006, 1.969, 8.806], [3.228, 0.047, 8.644], [1.97, 5.255, 11.338], [11.008, 7.558, 3.214], [10.224, 1.615, 10.122], [2.223, 2.985, 1.357], [7.124, 10.596, 1.52], [5.21, 9.023, 3.159], [2.246, 7.333, 4.931], [2.259, 8.328, 9.388], [0.711, 9.609, 4.4], [10.157, 8.267, 5.656], [6.8, 8.697, 5.287], [10.369, 5.966, 1.296], [8.169, 1.168, 0.036], [8.295, 4.086, 10.398], [5.622, 11.246, 4.434], [9.467, 9.708, 3.618]], "Si": [[1.85, 1.603, 5.172], [7.503, 5.511, 3.84], [6.031, 7.934, 4.136], [1.811, 10.039, 5.505], [10.689, 8.817, 4.214], [1.18, 8.906, 8.325], [8.754, 0.95, 9.86], [7.491, 3.504, 9.162], [6.875, 0.795, 0.979], [11.342, 2.514, 9.262], [10.465, 7.138, 6.829], [2.103, 3.66, 11.229], [7.659, 5.786, 7.04], [10.954, 7.48, 1.523], [6.414, 0.859, 5.456], [3.68, 8.344, 10.188], [1.722, 0.23, 9.31], [4.447, 3.77, 9.225], [10.267, 4.836, 2.451], [4.882, 6.614, 8.158], [4.439, 10.375, 3.781], [3.526, 6.516, 5.376], [2.422, 6.52, 0.887], [6.106, 2.818, 3.238]], "Zn": [[8.736, 9.644, 1.745], [0.696, 2.893, 2.592], [5.162, 10.007, 1.174], [3.958, 1.161, 7.33], [11.347, 4.104, 6.677], [0.963, 6.168, 4.306], [7.476, 0.138, 7.739], [3.957, 0.274, 10.546], [8.163, 9.887, 5.004], [3.647, 4.494, 2.972], [3.186, 1.463, 2.212], [9.418, 3.185, 0.148], [3.191, 3.623, 6.198]]}}, "structure_relaxed_by_dft": {"cubic_cell_side_angstrom": 11.317, "positions_angstrom": {"O": [[1.623, 1.517, 3.551], [3.455, 3.251, 10.402], [3.321, 4.927, 4.878], [1.03, 1.514, 8.527], [6.925, 1.902, 2.192], [0.266, 4.668, 3.349], [3.875, 3.105, 7.839], [1.217, 2.962, 5.765], [7.616, 4.335, 7.759], [3.738, 6.513, 6.965], [4.759, 7.919, 9.042], [7.043, 6.973, 3.243], [7.491, 5.492, 5.425], [8.486, 10.827, 9.177], [3.44, 1.715, 5.507], [0.705, 10.298, 8.943], [4.507, 2.806, 2.872], [4.509, 5.355, 9.124], [3.592, 7.286, 0.083], [6.486, 4.392, 3.19], [5.445, 0.797, 0.245], [6.435, 2.325, 4.756], [4.912, 6.921, 4.682], [2.018, 0.52, 10.846], [10.594, 3.5, 8.226], [1.365, 0.205, 5.872], [9.967, 8.582, 0.917], [11.215, 5.899, 6.077], [3.906, 11.015, 2.394], [0.712, 3.259, 10.482], [6.337, 6.572, 7.531], [5.808, 0.794, 6.96], [8.97, 5.135, 3.348], [10.209, 3.296, 1.797], [4.225, 9.68, 10.872], [5.919, 3.217, 9.512], [3.314, 10.014, 4.859], [2.897, 6.034, 2.329], [11.256, 7.837, 8.014], [7.907, 0.259, 5.748], [8.982, 6.605, 7.331], [1.839, 9.165, 6.863], [1.129, 7.521, 0.995], [7.991, 1.949, 8.776], [3.219, 0.039, 8.648], [1.984, 5.249, 11.298], [10.968, 7.538, 3.183], [10.206, 1.601, 10.094], [2.214, 2.989, 1.374], [7.092, 10.572, 1.511], [5.201, 8.997, 3.141], [2.241, 7.332, 4.906], [2.24, 8.301, 9.381], [0.718, 9.589, 4.376], [10.125, 8.258, 5.629], [6.789, 8.684, 5.274], [10.363, 5.924, 1.273], [8.153, 1.176, 0.045], [8.284, 4.068, 10.367], [5.625, 11.224, 4.402], [9.45, 9.701, 3.578]], "Si": [[1.845, 1.587, 5.168], [7.486, 5.504, 3.817], [6.021, 7.916, 4.123], [1.816, 9.998, 5.495], [10.662, 8.801, 4.182], [1.166, 8.879, 8.312], [8.735, 0.931, 9.836], [7.479, 3.486, 9.128], [6.851, 0.811, 0.983], [11.31, 2.516, 9.232], [10.425, 7.124, 6.804], [2.1, 3.65, 11.206], [7.629, 5.767, 7.015], [10.913, 7.452, 1.489], [6.401, 0.86, 5.449], [3.668, 8.335, 10.168], [1.706, 0.234, 9.292], [4.434, 3.75, 9.205], [10.243, 4.808, 2.439], [4.849, 6.594, 8.139], [4.433, 10.351, 3.766], [3.513, 6.5, 5.35], [2.416, 6.517, 0.886], [6.084, 2.818, 3.244]], "Zn": [[8.704, 9.622, 1.717], [0.677, 2.851, 2.605], [5.161, 9.949, 1.171], [3.944, 1.133, 7.316], [11.306, 4.091, 6.64], [0.961, 6.159, 4.273], [7.47, 0.11, 7.716], [3.929, 0.315, 10.556], [8.157, 9.867, 4.975], [3.609, 4.468, 2.94], [3.173, 1.453, 2.209], [9.391, 3.143, 0.15], [3.228, 3.611, 6.167]]}}, "run_times": ["melt and quench on the learned potential PET-MAD-S 1.6 (with VASP's single points, to correct its pressure), 6 runs (98 to 101 atoms): 3,765 to 8,318 s each on 4 vCPUs (AMD EPYC, Intel Xeon).", "r²SCAN+rVV10 relaxation in VASP, 6 runs (98 to 101 atoms): 689 to 4,106 s each on 16 vCPUs (AMD EPYC, Intel Xeon).", "r²SCAN response to a field in VASP, 4 runs (98 to 101 atoms): 1,002 to 2,077 s each on 16 vCPUs (AMD EPYC, Intel Xeon).", "r²SCAN+rVV10 force constants in VASP, 4 runs (98 to 101 atoms): 1,300 to 1,923 s each on 16 vCPUs (AMD EPYC).", "r²SCAN+rVV10 elastic constants in VASP, 6 runs (98 to 101 atoms): 1,594 to 3,095 s each on 16 vCPUs (AMD EPYC, Intel Xeon).", "HSE06 levels in VASP, 4 runs (98 to 101 atoms): 125 to 231 s each on 16 vCPUs (AMD EPYC, Intel Xeon).", "r²SCAN optical spectrum in VASP, 4 runs (98 to 101 atoms): 393 to 773 s each on 16 vCPUs (AMD EPYC, Intel Xeon).", "r²SCAN response to a field in VASP (again, by damped steps, as the Born charges had missed their sum rule), 2 runs (98 atoms): 1,152 to 1,429 s each on 16 vCPUs (Intel Xeon)."]}